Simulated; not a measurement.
{"formula": "In2O3", "space_group": "Ia-3", "property": "relaxed structure and ground state", "method": {"name": "r²SCAN+rVV10", "program": "dft", "in_general": "The crystal is relaxed with density functional theory in a plane-wave PAW code, using r²SCAN+rVV10, with spin. That is r²SCAN, a meta-GGA functional, with the nonlocal rVV10 term for dispersion forces. DFT starts from a learned potential's guess (PET-MAD or PET-OMat) where that lies near the starting structure, and from the starting structure too where the guess goes far. A few collinear magnetic orders are tried wherever a moment survives, and the relaxation keeps the starting symmetry unless such an order lowers it. All this is at 0 K, for perfectly ordered crystals, without zero-point energy, spin–orbit coupling or a Hubbard U."}, "structure": {"cell": {"a": 10.129}, "sites": [["In", "8a", 0, 0, 0], ["In", "24d", 0.2839, 0, 0.25], ["O", "48e", 0.0954, 0.1405, 0.6318]], "relaxed_in": "r²SCAN+rVV10", "starting_structure": "a measured one from the Crystallography Open Database", "before_relaxation": {"space_group": "Ia-3", "cell": {"a": 10.117}, "sites": [["In", "8a", 0, 0, 0], ["In", "24d", 0.2837, 0, 0.25], ["O", "48e", 0.0942, 0.1412, 0.6296]]}}, "values": {"volume_Å3_per_atom": 12.99, "density_g_per_cm3": 7.1, "formation_energy_eV_per_atom": -1.909, "cohesive_energy_eV_per_atom": 4.68, "band_gap_eV": 1.65, "least_direct_gap_eV": 1.65, "magnetic_order": "none"}, "measured": ["Measured at an unlisted temperature: a = 10.117 Å (Marezio, Acta Crystallographica, 1966; COD 2310009). The relaxed volume is 0.4% larger. In the measured cell, the relaxed fractional coordinates put every atom within 0.03 Å of its measured place."], "notes_on_the_results": {"notes": ["Relaxed In₂O₃: space group Ia-3, 40 atoms in the primitive cell, 12.99 Å³ per atom, 7.10 g/cm³", "Neighbours: In1 has 6 O at 2.18 Å [InO₆ octahedron, angles 81 to 99°]. In2 has 6 O (2 at 2.13, 2 at 2.20 and 2 at 2.23 Å). O has 4 In at 2.13 to 2.23 Å. The shortest In–In distance is 3.35 Å.", "Formation energy: −1.909 eV per atom, from fcc In (space group Fm-3m) and O₂ molecules.", "Magnetism: no moments survive from a start with parallel spins.", "Band gap (r²SCAN+rVV10): 1.65 eV, direct, at Γ."]}, "run_times": {"this_calculation": ["The learned potential PET-MAD, first guess at the structure, which DFT may not use (40 atoms): 16 s on 4 vCPUs (Intel Xeon).", "r²SCAN+rVV10 single point (40 atoms, 3×3×3 k-mesh, spin-polarised): 87 s on 4 vCPUs (Intel Xeon Platinum 8375C).", "r²SCAN+rVV10 single point (40 atoms, 5×5×5 k-mesh): 3 s on one H100 GPU.", "r²SCAN+rVV10 relaxation (40 atoms, 3×3×3 k-mesh, 4 steps): 83 s on 4 vCPUs (Intel Xeon 6975P-C).", "r²SCAN+rVV10 single point with band energies (40 atoms, 3×3×3 k-mesh, bands at 25 k-points): 15 s on 16 vCPUs (AMD EPYC).", "r²SCAN+rVV10 single point with band energies (40 atoms, 3×3×3 k-mesh, bands at 2 k-points): 22 s on 4 vCPUs (Intel Xeon 6975P-C).", "Together these used 18 vCPU-minutes and 3 s of an H100."]}}